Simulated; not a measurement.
{"formula": "BaMnPF", "space_group": "P4/nmm", "property": "magnetocrystalline anisotropy and orbital moments", "method": {"name": "r²SCAN with spin–orbit coupling, in the projected form, by second variation", "program": "dft", "known_error": "On insulators with first-row d³ or high-spin d⁵ ions in our tests, it missed the measured anisotropy by up to 0.35 meV per magnetic atom. On eight of those in the DFT code, second variation missed by up to 0.13 meV, which was half of that crystal's measured value, and gave the wrong sign for one with a tiny anisotropy. r²SCAN has no unique form for spins that can tilt. On 60 random magnets with small cells, in the DFT code but with older PAW data and coarser k-meshes, the spin–orbit part in its multicollinear form, which we trust less, differed from the projected form's by a median of 21%, and had the other sign for 6. In the projected form, second variation came within 10% of self-consistent runs for 56 of the 58 of those that had both."}, "notes": ["In the calculated order, spins are opposed in all of the Mn–Mn pairs at 2.95 Å and in none at 4.17 Å. The real crystal's pattern can be another.", "The anisotropy is for 0 K, and includes the dipolar energy. We haven't tested the orbital moments against measurements.", "The remaining notes are on the crystal's structure and ground state.", "r²SCAN can choose the wrong magnetic order, or give one to a crystal that really has none."], "caution": "Some of these results are doubtful; see the notes after them.", "structure": {"origin_choice": 2, "cell": {"a": 4.166, "c": 9.522}, "sites": [["Ba", "2c", 0.25, 0.25, 0.3329], ["Mn", "2a", 0.75, 0.25, 0], ["P", "2c", 0.25, 0.25, 0.8593], ["F", "2b", 0.75, 0.25, 0.5]], "relaxed_in": "r²SCAN", "starting_structure": "a measured one from the Crystallography Open Database"}, "values": {"anisotropy_constant_MJ_per_m3": 0.27, "anisotropy_energy_meV_per_magnetic_atom": 0.14, "easy_axis": "c", "direction_is_clear_of_the_known_error": false, "orbital_moments_μB": {"spins along c": {"Mn": 0.007}, "spins along a": {"Mn": 0.007}}}, "ground_state": {"method": "r²SCAN", "program": "dft", "energy_above_hull_meV_per_atom": 0, "magnetic_order": "antiferromagnetic"}, "notes_on_the_results": {"notes": ["Spin–orbit coupling is added to the collinear state by second variation. In r²SCAN the spin moments within atomic spheres are Mn ±3.85 μB. Without spin–orbit coupling, and on a rough k-mesh, the gap is about 1.2 eV.", "The easy axis comes out as c. Spins at right angles to it, along a, cost 0.137 meV per magnetic atom more, so K = 0.265 MJ/m³. In our tests on insulators semilocal functionals have missed by as much as this K, so which direction is easiest is in some doubt.", "In meV per magnetic atom, the energy along a less that along c is made of +0.069 from spin–orbit coupling in second variation and +0.068 from the dipolar fields between the atoms (without a sample's shape). Half the change in each element's spin–orbit energy is Ba +0.012, Mn +0.049, P +0.007, F +0.000. That splits what two elements cause together equally between them, and would add up to the first part if second order were exact.", "Orbital moments are means over a site's atoms, projected on orthogonalised (Löwdin) atomic orbitals, in second variation, and positive where parallel to the atom's spin.", "The dipolar part is summed over the spin density of the run without spin–orbit coupling. It leaves out each atom's field on itself, taking an atom to be all the points that lie nearest to it. With touching spheres as the atoms, it would be +0.072 meV per magnetic atom, in place of +0.068.", "In its projected form, r²SCAN sees the spin density only along the direction that is being tested, so a tilt of the spins away from that direction has no exchange field.", "The finest k-mesh has 512 points, with a smearing of 0.05 eV. The directions are compared by their free energies at that smearing. The PAW data and the cutoff, of 627 eV, are the defaults of the DFT code.", "The remaining notes are on the crystal's structure and ground state.", "Without a U, the gap in r²SCAN of a compound with moments on an open d shell can be several times too narrow."]}, "run_times": {"this_property": ["r²SCAN single point (8 atoms, 64 k-points, spin-polarised): 11 s on 4 vCPUs (Intel Xeon).", "NumPy and SciPy, dipolar sum over the spin density: 4 s on 4 vCPUs (Intel Xeon).", "r²SCAN single point with force-theorem magnetic anisotropy, continued from the converged state, 2 runs (8 atoms, 64 k-points, spin-polarised): 35 s and 82 s (512-point k-mesh for the non-self-consistent bands) on 4 vCPUs (Intel Xeon).", "Together these used 8.8 vCPU-minutes."]}}